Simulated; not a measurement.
{"formula": "Sc2MnPdC", "space_group": "P4/mmm", "property": "plasma frequency and Fermi velocity", "method": {"name": "r²SCAN", "program": "The DFT code and BoltzTraP2 26.3.1", "known_error": "In our tests on 28 metals, its plasma frequencies missed the measured ones by 13% in the median and were mostly too high, most of all in the magnets Fe and FeSn, at 1.7 and 2.6 times the measured."}, "notes": ["BoltzTraP2 interpolated the bands from 584 irreducible k-points. The sums over the Fermi surface are at 300 K, without spin–orbit coupling, averaged over magnetic domains. The plasma frequency is Drude's, unscreened. All electrons are taken to have one mean free path λ, which isn't calculated. Correlations that make electrons heavier are left out.", "These are the figures of the magnetic order that is given, and can change much with that order.", "The remaining notes are on the crystal's structure and ground state.", "r²SCAN can give a metal moments that are too large, or that the real one lacks, and can choose the wrong order."], "values": {"plasma_frequency_eV": 3.65, "rms_fermi_velocity_1e5_m_per_s": 4.33, "resistivity_times_mean_free_path_1e-16_ohm_m2": 17.3, "lowest_plasma_frequency_eV": 3.23, "highest_plasma_frequency_eV": 4.37, "resistivity_times_mean_free_path_along_best_axis_1e-16_ohm_m2": 13.4, "resistivity_times_mean_free_path_along_worst_axis_1e-16_ohm_m2": 20.3}, "structure": {"cell": {"a": 4.508, "c": 3.848}, "sites": [["Sc", "2e", 0, 0.5, 0.5], ["Mn", "1a", 0, 0, 0], ["Pd", "1c", 0.5, 0.5, 0], ["C", "1b", 0, 0, 0.5]], "relaxed_in": "r²SCAN", "starting_structure": "a calculated one from the Alexandria database"}, "ground_state": {"method": "r²SCAN", "program": "dft", "energy_above_hull_meV_per_atom": 0, "magnetic_order": "antiferromagnetic"}, "notes_on_the_results": {"notes": ["The plasma frequency is 3.23 eV in the ab plane and 4.37 along c, with a root mean square of 3.65. On their own k-mesh, these sums have 0.42 states per eV and atom at the Fermi level.", "The resistivity times λ is 20.3 × 10⁻¹⁶ Ω m² in the ab plane and 13.4 along c, with a harmonic mean of 17.3."]}, "run_times": {"this_property": ["r²SCAN single point with band energies, 5 runs (10 atoms, 576 k-points, spin-polarised): from 21 s (bands at 92 k-points) to 39 s (bands at 320 k-points) on 16 vCPUs (AMD EPYC), summing to 2.7 min.", "BoltzTraP2, band interpolation and Boltzmann transport, 3 runs (10 atoms, 10 bands): from 5 s (92 irreducible k-points) to 8 s (584 irreducible k-points) on 4 vCPUs (AMD EPYC), summing to 18 s.", "Together these used 44 vCPU-minutes."]}}